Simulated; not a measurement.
{"title": "On amorphous SiO₂ with 1.4 free OH per nm², COCl₂ hands one Cl to one Si atom, while the rest of it bonds to an O atom", "sort": "barrier of a ligand's transfer to an oxide", "process": "A model of a step in thermal atomic layer etching. Materials and reagents are varied systematically, so this pair needn't be a known or workable etch.", "equation": "O* + COCl₂ → O–COCl* + Cl*", "notation": "A star marks what is bound to the surface. Each gas is the one written molecule, though some would condense or form dimers, as those of Al and Ga do strongly.", "surface": "amorphous SiO₂ with 1.4 free OH per nm². The reacting atom is one of the top Si atoms, chosen for its low coordination. It starts with 4 O as neighbours. Only paths that hand the ligand to that atom were searched.", "series": [{"series": "On oxides, COCl₂ hands one Cl to a metal atom, while the rest of it bonds to an O atom", "what_changes": "the surface", "here": "amorphous SiO₂ with 1.4 free OH per nm²"}, {"series": "On amorphous SiO₂ with 1.4 free OH per nm², a reagent hands one Cl to one Si atom, while the rest of it bonds to an O atom", "what_changes": "the reagent", "here": "COCl₂"}, {"series": "On amorphous SiO₂ with 1.4 free OH per nm², a compound of C hands one Cl to one Si atom, while the rest of it bonds to an O atom", "what_changes": "the ligands that stay", "here": "COCl₂"}], "method": {"slab": "The slab was cut from a glass that the learned potential PET-MAD-S 1.6 quenched from the melt, and that r²SCAN+rVV10 relaxed to zero stress. Its lower part is held, and the cut bonds there are capped with H or OH. That potential chose which silanols to condense, and annealed the top, and r²SCAN+rVV10 then chose among several forms. For this record DFT relaxed all but the 34 held atoms of the slab's 95 (Si₂₉H₈O₅₈), in a periodic cell of 12.05 by 12.04 Å at 91° (1.45 nm²) that is 25 Å high.", "dft": "Plane-wave PAW DFT, with a cutoff of 540 eV (around which the plane waves fade out), the Γ point alone, Gaussian smearing of 0.02 eV and a dipole correction. Each gas is one molecule in a box, at the same cutoff. Structures were converged on r²SCAN+rVV10's own forces, to 0.03 eV/Å unless a doubt says otherwise, by our optimiser, in which a learned potential only chooses the next point. Each energy is then a single point with a search for lower electronic states, magnetic ones included. The values in HSE06-D3(BJ), rev-vdW-DF2, RPBE and ωB97M-V are such single points on r²SCAN+rVV10's structures, and not those methods' own minima or saddles. RPBE has no dispersion term, so can put a state that dispersion binds, as it does a large adsorbed molecule, far too high.", "search": "Paths were searched with the potential PET-MAD (PET-MAD-S 1.6, learned from r²SCAN without spin), with D3(BJ) added. From 8 choices of reacting atoms it relaxed 288 poses with the bonds half made, tried to climb from 33 of them to saddles, and drove the bonds from 20 other starts, and found 27 paths, repeats included. The choices were of these sorts: C goes to a terminal O of the same Si atom; C goes to a bridging O of the same Si atom. 5 of the lowest paths were then tried in DFT. The record gives one that runs downhill from the gas if there is one, and otherwise the lowest, preferring those without side reactions. Each saddle has a negative curvature in DFT, and was followed down on both sides. A lower path, or another reaction altogether, may exist. Any barrier between the gas and the path's start wasn't searched for in DFT.", "clusters": "A value “on a cluster” is the slab's in ωB97M-V, plus the named method's less ωB97M-V's on CH6Cl2O5Si2, which is cut from each structure around the reacting atoms, with H on its 5 cut bonds. A gas is its own cluster. Those runs are the DFT code's, all-electron and scalar-relativistic, with the functionals in x2c-TZVPPall with added diffuse functions, and with no counterpoise correction. CCSD(T) is on restricted Hartree–Fock orbitals, with a frozen core and frozen natural orbitals, in x2c-TZVPPall, and MP2 adds the step to x2c-QZVPPall with diffuse functions, without extrapolating. Whatever the cluster leaves out, such as most of a molecule's binding by dispersion, stays the hybrid's. As a test of the cut, the change from r²SCAN+rVV10 to ωB97M-V in the barrier differs by 0.02 eV between cluster and slab, or 2% of that value.", "zero_point_terms": "They are harmonic, from the vibrations of 11 atoms at and around the reacting bonds, with all the others held.", "warnings": "The optimiser's points go through the program's interface for dynamics, which can warn of a trajectory's energy whenever the search jumps to an unrelated structure. A real change of electronic state at a given structure shows against its single point, and is then listed as a doubt."}, "known_errors": ["This sort of step hasn't been checked against measurements on surfaces.", "A search with twice the effort and another seed led DFT to a highest saddle or a product over 0.1 eV lower in 8 of 28 repeated cases (by up to 1.19 eV), and to another sort of outcome in 3. On bare oxides alone, it found a lower one in 4 of 7. A finer k-mesh changed 14 cases' energies by 0.003 eV on average (0.4% of their mean size), and by at most 0.01.", "Molecules and crystals passed our check of the changes between like cases, against measured or tabulated enthalpies, which include the vibrations that these energies lack. r²SCAN+rVV10's mean errors, with their shares of the enthalpies' mean size, were 0.17 eV (5%) for 19 sublimations of halides, 0.10 eV (9%) for 13 gaseous dimers and adducts, 0.31 eV (33%) for 9 gas reactions that each exchange two to four F for Cl (half of it from InF₃ alone) and 0.33 eV (35%) for 4 reactions that form gaseous acetylacetonates. In the first two groups its values mostly lie above the enthalpies. On r²SCAN+rVV10's structures the four shares were 4, 8, 50 and 52% in HSE06-D3(BJ); 11, 10, 39 and 46% in rev-vdW-DF2; 43, 42, 41 and 53% in RPBE; 4, 5, 35 and 24% in ωB97M-V.", "Energies are electronic ones, extrapolated to no smearing, with no zero-point, thermal or entropy terms and no spin–orbit coupling. They hold for this slab and coverage, and the slab's size wasn't varied for this case.", "Products in which the halogen has also taken the site of one of the surface's O weren't sought, so the series leave out the few that turned up. "], "doubts": ["This is one patch of 1.5 nm² of one glass, whose sites differ from each other and from other patches'. It has strained small rings, and hollows about 5 Å deep. Its two silanols are a vicinal pair, with no hydrogen bond. One top Si is strongly flattened, and may be unusually reactive.", "The reacting Si is in a strained three-membered ring, so it's probably more reactive than most of a silica surface."], "reacting_bonds": {"site_and_mechanism": "C goes to a bridging O of the same Si atom", "bonds_to_form": ["Cl99–Si79", "C96–O80"], "bonds_to_break": ["C96–Cl99"], "bonds_free_to_break_or_stay": ["O80–Si79"]}, "outcome": "One saddle was found on the path.", "values": [{"quantity": "barrier", "definition": "The energy of the saddle less that of the adsorbed complex. The path itself starts 0.21 eV above the latter, and no barrier between those two was calculated.", "eV": {"r²SCAN+rVV10": 1.53, "CCSD(T) on a cluster": 1.85, "HSE06-D3(BJ)": 1.67, "rev-vdW-DF2": 1.54, "RPBE": 1.57, "ωB97M-V": 1.71}, "agreement": "The slab's 4 methods with dispersion span 0.18 eV, or 12% of r²SCAN+rVV10's value.", "zero_point_term_to_add_eV": {"r²SCAN+rVV10": -0.03}}, {"quantity": "saddle's energy from the gas", "definition": "The energy of the saddle less that of the reactants apart. It's negative where the saddle lies below the gas's level.", "eV": {"r²SCAN+rVV10": 0.99, "CCSD(T) on a cluster": 1.27, "HSE06-D3(BJ)": 1.09, "rev-vdW-DF2": 1.07, "RPBE": 1.94, "ωB97M-V": 1.13}, "agreement": "The slab's 4 methods with dispersion agree on the sign, and span 0.14 eV, or 14% of r²SCAN+rVV10's value. RPBE, without dispersion, has the same sign as r²SCAN+rVV10.", "zero_point_term_to_add_eV": {"r²SCAN+rVV10": 0.01}}, {"quantity": "reverse barrier", "definition": "The energy of the saddle less that of the path's end.", "eV": {"r²SCAN+rVV10": 2.48, "CCSD(T) on a cluster": 2.71, "HSE06-D3(BJ)": 2.65, "rev-vdW-DF2": 2.24, "RPBE": 2.34, "ωB97M-V": 2.63}, "agreement": "The slab's 4 methods with dispersion span 0.41 eV, or 17% of r²SCAN+rVV10's value.", "zero_point_term_to_add_eV": {"r²SCAN+rVV10": -0.04}}, {"quantity": "largest rise", "definition": "Each method's own largest rise from one state to a later one, between the reactants and the products, among the states that it calculated. In r²SCAN+rVV10 it's from the adsorbed complex to the saddle.", "eV": {"r²SCAN+rVV10": 1.53, "CCSD(T) on a cluster": 1.85, "HSE06-D3(BJ)": 1.67, "rev-vdW-DF2": 1.54, "RPBE": 1.94, "ωB97M-V": 1.71}, "agreement": "The slab's 4 methods with dispersion span 0.18 eV, or 12% of r²SCAN+rVV10's value.", "zero_point_term_to_add_eV": {"r²SCAN+rVV10": -0.03}}, {"quantity": "adsorption energy", "definition": "The energy of the adsorbed complex less that of the reactants apart. It's negative where the gas binds, before it reacts. Only places near the reacting sites were searched.", "eV": {"r²SCAN+rVV10": -0.54, "CCSD(T) on a cluster": -0.58, "HSE06-D3(BJ)": -0.58, "rev-vdW-DF2": -0.46, "RPBE": 0.37, "ωB97M-V": -0.58}, "agreement": "The slab's 4 methods with dispersion agree on the sign, and span 0.12 eV, or 22% of r²SCAN+rVV10's value. RPBE, without dispersion, has the opposite sign to r²SCAN+rVV10.", "zero_point_term_to_add_eV": {"r²SCAN+rVV10": 0.04}}, {"quantity": "reaction energy", "definition": "The energy of the path's end less that of the reactants apart. It's negative where the step releases energy. The product is the minimum in which this path ends, and may not be the lowest.", "eV": {"r²SCAN+rVV10": -1.49, "CCSD(T) on a cluster": -1.44, "HSE06-D3(BJ)": -1.56, "rev-vdW-DF2": -1.16, "RPBE": -0.4, "ωB97M-V": -1.5}, "agreement": "The slab's 4 methods with dispersion agree on the sign, and span 0.40 eV, or 27% of r²SCAN+rVV10's value. RPBE, without dispersion, has the same sign as r²SCAN+rVV10.", "zero_point_term_to_add_eV": {"r²SCAN+rVV10": 0.05}}, {"quantity": "reaction energy to the lowest product found", "definition": "The same equation's energy, to the lowest product of a separate search over sites and conformers, which a learned potential proposed and DFT relaxed. No path to that product was calculated. This case's series take this value. Its route or site: C goes to a bridging O of the same Si atom. In it Si79 is bonded to O70, O94, O68 and Cl99; O80 is bonded to C96 and Si75; C96 is bonded to O97, O80 and Cl98; Cl99 is bonded to Si79.", "eV": {"r²SCAN+rVV10": -1.78, "HSE06-D3(BJ)": -1.83, "rev-vdW-DF2": -1.42, "RPBE": -0.56, "ωB97M-V": -1.78}, "agreement": "The slab's 4 methods with dispersion agree on the sign, and span 0.41 eV, or 23% of r²SCAN+rVV10's value. RPBE, without dispersion, has the same sign as r²SCAN+rVV10."}], "rate_constants": {"about": "log₁₀ of rates in s⁻¹ over one saddle at one site, by harmonic transition-state theory. Each takes its method's energies, and r²SCAN+rVV10's quantum vibrations of the atoms that the zero-point terms cover, with those under 50 cm⁻¹ raised to that. The spread is that of the methods with dispersion. It isn't the whole error, since tunnelling, other paths, anharmonic motion and the other atoms' entropy are left out. None is given where a barrier is too low for the theory, or from a molecule that the method binds by under 3kT. They haven't been checked against measurements, and aren't rates of growth or etching.", "tables": [{"of": "From the gas over the saddle. It's for a free site and an ideal gas at 1 Torr, and holds while adsorbed molecules mostly desorb again. None is given where they would mostly fill the site.", "rates": [{"celsius": 150, "log10_per_second": {"r²SCAN+rVV10": -12.0, "CCSD(T) on a cluster": -15.3, "HSE06-D3(BJ)": -13.1, "rev-vdW-DF2": -13.0, "RPBE": -23.3, "ωB97M-V": -13.6}, "spread_in_decades": 3.3}, {"celsius": 250, "log10_per_second": {"r²SCAN+rVV10": -9.6, "CCSD(T) on a cluster": -12.3, "HSE06-D3(BJ)": -10.5, "rev-vdW-DF2": -10.4, "RPBE": -18.8, "ωB97M-V": -10.9}, "spread_in_decades": 2.7}, {"celsius": 350, "log10_per_second": {"r²SCAN+rVV10": -7.9, "CCSD(T) on a cluster": -10.2, "HSE06-D3(BJ)": -8.7, "rev-vdW-DF2": -8.6, "RPBE": -15.6, "ωB97M-V": -9.0}, "spread_in_decades": 2.3}]}, {"of": "From the adsorbed complex over the saddle. The molecule can desorb instead, so this doesn't rank gases by how readily they react.", "rates": [{"celsius": 150, "log10_per_second": {"r²SCAN+rVV10": -6.0, "CCSD(T) on a cluster": -9.8, "HSE06-D3(BJ)": -7.6, "rev-vdW-DF2": -6.1, "RPBE": null, "ωB97M-V": -8.1}, "spread_in_decades": 3.8}, {"celsius": 250, "log10_per_second": {"r²SCAN+rVV10": -2.6, "CCSD(T) on a cluster": -5.7, "HSE06-D3(BJ)": -3.9, "rev-vdW-DF2": -2.6, "RPBE": null, "ωB97M-V": -4.2}, "spread_in_decades": 3.1}, {"celsius": 350, "log10_per_second": {"r²SCAN+rVV10": -0.2, "CCSD(T) on a cluster": -2.8, "HSE06-D3(BJ)": -1.3, "rev-vdW-DF2": -0.3, "RPBE": null, "ωB97M-V": -1.6}, "spread_in_decades": 2.6}]}, {"of": "Backwards from the path's end over the saddle.", "rates": [{"celsius": 150, "log10_per_second": {"r²SCAN+rVV10": -17.2, "CCSD(T) on a cluster": -20.0, "HSE06-D3(BJ)": -19.2, "rev-vdW-DF2": -14.3, "RPBE": -15.6, "ωB97M-V": -19.0}, "spread_in_decades": 5.7}, {"celsius": 250, "log10_per_second": {"r²SCAN+rVV10": -11.6, "CCSD(T) on a cluster": -13.9, "HSE06-D3(BJ)": -13.3, "rev-vdW-DF2": -9.3, "RPBE": -10.3, "ωB97M-V": -13.1}, "spread_in_decades": 4.6}, {"celsius": 350, "log10_per_second": {"r²SCAN+rVV10": -7.8, "CCSD(T) on a cluster": -9.7, "HSE06-D3(BJ)": -9.2, "rev-vdW-DF2": -5.9, "RPBE": -6.8, "ωB97M-V": -9.1}, "spread_in_decades": 3.8}]}]}, "states": {"about": "All of these are r²SCAN+rVV10's, unless a key names another method. An atom's number is its place in the cell, and a bonded neighbour is any atom within about 1.3 times the sum of the covalent radii, which at a saddle can be a mere contact. Energies count from the surface before the step, with any arriving gas far away. An imaginary wavenumber is from DFT's curvature along a direction that the optimiser's model gave, so its size is a lower limit. Stiff vibrations are the harmonic ones above 1300 cm⁻¹, of the atoms around the reacting bonds alone. A slab's gap and edges are those of the whole thin slab at its k-points, surface states and underside included, so they aren't the material's own. Where a molecule has no bound empty level, its LUMO is a state of its box. The dipole is the whole cell's, and is positive where its positive end is on top.", "in_order": [{"state": "the surface before the step", "is": "a minimum", "lengths_Å": {"O80–Si79": 1.67}, "stiff_vibrations_per_cm": [3892], "bonded_neighbours_Å": {"Si79": "O94 1.62, O70 1.62, O68 1.65, O80 1.67", "O80": "Si75 1.67, Si79 1.67"}, "bader_charges_e": {"Si79": 3.34, "O80": -1.67}, "gap_eV": {"r²SCAN+rVV10": 5.78, "HSE06-D3(BJ)": 6.88}, "band_edges_from_the_vacuum_eV": {"r²SCAN+rVV10": {"highest_filled": -7.85, "lowest_empty": -2.07}, "HSE06-D3(BJ)": {"highest_filled": -8.77, "lowest_empty": -1.89}}, "dipole_e_Å": -0.31}, {"state": "the arriving gas", "is": "a molecule of COCl₂", "lengths_Å": {"C96–Cl99": 1.74}, "stiff_vibrations_per_cm": [1856], "bonded_neighbours_Å": {"C96": "O97 1.18, Cl98 1.74, Cl99 1.74", "Cl99": "C96 1.74"}, "bader_charges_e": {"C96": 1.42, "Cl99": -0.14}, "homo_lumo_gap_eV": {"r²SCAN+rVV10": 5.43, "HSE06-D3(BJ)": 6.68}}, {"state": "the adsorbed complex", "is": "a minimum off the path, the lowest that was found with the gas whole, which may lie at another site", "energy_eV": -0.54, "lengths_Å": {"C96–Cl99": 1.73, "O97–H95": 1.91, "Cl99–Si74": 3.64}, "stiff_vibrations_per_cm": [1796, 3752], "bonded_neighbours_Å": {"Si74": "O63 1.63, O93 1.64, O78 1.64, O77 1.69", "H95": "O94 0.96", "C96": "O97 1.19, Cl99 1.73, Cl98 1.73", "O97": "C96 1.19", "Cl99": "C96 1.73"}, "bader_charges_e": {"Si74": 3.33, "H95": 0.64, "C96": 1.4, "O97": -1.17, "Cl99": -0.11, "sum over the atoms from the gas": 0.01}, "gap_eV": {"r²SCAN+rVV10": 4.94, "HSE06-D3(BJ)": 6.35}, "dipole_e_Å": -0.4}, {"state": "the path's start", "is": "a minimum", "energy_eV": -0.33, "lengths_Å": {"Cl99–Si79": 3.7, "C96–O80": 3.1, "C96–Cl99": 1.73, "O80–Si79": 1.67}}, {"state": "the saddle", "is": "a saddle", "energy_eV": 0.99, "lengths_Å": {"Cl99–Si79": 2.64, "C96–O80": 1.5, "C96–Cl99": 2.21, "O80–Si79": 1.86}, "angles_deg": {"C96–Cl99–Si79": 72, "O80–Si79–Cl99": 70, "Cl99–C96–O80": 89, "Si79–O80–C96": 118}, "imaginary_wavenumber_per_cm": 154, "stiff_vibrations_per_cm": [1788, 3835], "bonded_neighbours_Å": {"Si79": "O70 1.60, O94 1.61, O68 1.65, O80 1.86, Cl99 2.64", "O80": "C96 1.50, Si75 1.79, Si79 1.86", "C96": "O97 1.19, O80 1.50, Cl98 1.78, Cl99 2.21", "Cl99": "C96 2.21, Si79 2.64"}, "bader_charges_e": {"Si79": 3.29, "O80": -1.42, "C96": 1.65, "Cl99": -0.52, "sum over the atoms from the gas": -0.26}, "gap_eV": {"r²SCAN+rVV10": 4.66, "HSE06-D3(BJ)": 5.77}, "dipole_e_Å": -0.65}, {"state": "the path's end", "is": "a minimum", "energy_eV": -1.49, "lengths_Å": {"Cl99–Si79": 2.04, "C96–O80": 1.33, "C96–Cl99": 3.59, "O80–Si79": 4.12}, "stiff_vibrations_per_cm": [1856, 3868], "bonded_neighbours_Å": {"Si79": "O70 1.60, O94 1.62, O68 1.63, Cl99 2.04", "O80": "C96 1.33, Si75 1.65", "C96": "O97 1.18, O80 1.33, Cl98 1.78", "Cl99": "Si79 2.04"}, "bader_charges_e": {"Si79": 3.28, "O80": -1.42, "C96": 1.93, "Cl99": -0.79, "sum over the atoms from the gas": -0.24}, "gap_eV": {"r²SCAN+rVV10": 5.58, "HSE06-D3(BJ)": 6.63}, "dipole_e_Å": -0.55}]}, "structures": {"about": "Positions in Å of the reacting groups and the atoms that hold them, with the vacuum along +z. The minima and saddles are r²SCAN+rVV10's. The slab is periodic in its plane, so two bonded atoms may be printed a cell apart.", "the path's start": "O68 11.74 6.11 13.35; O70 9.80 6.15 15.10; Si75 13.24 8.58 14.42; Si79 11.40 6.34 14.94; O80 12.13 7.78 15.37; O94 12.05 5.17 15.87; C96 10.32 9.18 17.46; O97 11.22 9.91 17.59; Cl98 8.90 9.56 16.50; Cl99 10.19 7.61 18.20", "the saddle": "O68 11.74 6.16 13.38; O70 9.83 5.76 15.02; Si75 13.31 8.63 14.40; Si79 11.40 6.08 15.00; O80 12.14 7.74 15.40; O94 12.44 4.94 15.48; C96 11.55 8.50 16.55; O97 12.30 9.22 17.12; Cl98 9.89 8.97 16.11; Cl99 11.11 6.59 17.57", "the path's end": "O68 11.75 5.89 13.45; O70 9.68 4.62 14.42; Si75 13.38 8.74 14.60; Si79 11.23 4.93 14.66; O80 12.82 8.43 16.12; O94 12.15 3.59 14.66; C96 12.21 9.22 16.99; O97 12.71 9.83 17.87; Cl98 10.45 9.23 16.72; Cl99 11.40 5.76 16.51"}, "run_times": ["search for a molecule's low forms with the learned potential OrbMol-v2 (4 atoms): 11 s on 8 vCPUs (AMD EPYC).", "search for the step's paths with the learned potential PET-MAD and D3(BJ) (99 atoms): 3,161 s on 16 vCPUs (AMD EPYC).", "r²SCAN+rVV10 relaxation, with the learned potential PET-MAD choosing the steps, 9 runs (95 to 99 atoms): 52 to 172 s each on 16 vCPUs (AMD EPYC, Intel Xeon).", "r²SCAN+rVV10 single point, with a search for lower electronic states, 12 runs (95 to 99 atoms): 60 to 126 s each on 16 vCPUs (AMD EPYC, AMD EPYC 9755, Intel Xeon, Intel Xeon 6975P-C, Intel Xeon Platinum 8259CL).", "r²SCAN+rVV10 relaxation of a molecule in the DFT code, with the learned potential PET-MAD choosing the steps (4 atoms): 28 s on 8 vCPUs (Intel Xeon).", "r²SCAN+rVV10 single point of a molecule in the DFT code, with a search for lower electronic states (4 atoms): 31 s on 8 vCPUs (Intel Xeon).", "r²SCAN+rVV10 search for saddles and their ends in the DFT code, with the learned potential PET-MAD choosing the steps (99 atoms): 2,068 s on 16 vCPUs (Intel Xeon).", "search for the lowest product with the learned potential PET-MAD and D3(BJ) (99 atoms): 918 s on 16 vCPUs (AMD EPYC).", "rev-vdW-DF2 single point, with a search for lower electronic states, 2 runs (95 to 99 atoms): 47 to 52 s each on 16 vCPUs (Intel Xeon, Intel Xeon 6975P-C).", "RPBE single point, with a search for lower electronic states, 2 runs (95 to 99 atoms): 41 to 54 s each on 16 vCPUs (AMD EPYC 9755, Intel Xeon).", "HSE06-D3(BJ) single point, with a search for lower electronic states (99 atoms): 13 s on one H100.", "ωB97M-V single point, with a search for lower electronic states (99 atoms): 24 s on one H100.", "rev-vdW-DF2 single point of a molecule in the DFT code, with a search for lower electronic states (4 atoms): 19 s on 8 vCPUs (AMD EPYC).", "RPBE single point of a molecule in the DFT code, with a search for lower electronic states (4 atoms): 8 s on 8 vCPUs (AMD EPYC).", "HSE06-D3(BJ) single point of a molecule in the DFT code, with a search for lower electronic states (4 atoms): 23 s on 8 vCPUs (AMD EPYC).", "ωB97M-V single point of a molecule in the DFT code, with a search for lower electronic states (4 atoms): 36 s on 8 vCPUs (AMD EPYC).", "HSE06-D3(BJ) single point, with a search for lower electronic states (95 atoms): 16 s on one H200.", "ωB97M-V single point, with a search for lower electronic states (95 atoms): 21 s on one H200.", "rev-vdW-DF2 single points on 3 structures in the DFT code, with a search for lower electronic states (99 atoms): 670 s on 16 vCPUs (Intel Xeon).", "RPBE single points on 3 structures in the DFT code, with a search for lower electronic states (99 atoms): 71 s on 16 vCPUs (AMD EPYC).", "HSE06-D3(BJ) single points on 3 structures in the DFT code, with a search for lower electronic states (99 atoms): 37 s on one H100.", "ωB97M-V single points on 3 structures in the DFT code, with a search for lower electronic states (99 atoms): 84 s on one H100.", "r²SCAN+rVV10 force constants by finite differences in the DFT code, 4 runs (95 to 99 atoms): 378 to 929 s each on 16 vCPUs (AMD EPYC, AMD EPYC 9755, Intel Xeon 6975P-C).", "r²SCAN+rVV10 force constants by finite differences in the DFT code (4 atoms): 76 s on 8 vCPUs (AMD EPYC).", "single points of a molecule or a capped cluster in HSE06-D3(BJ), ωB97M-V, r²SCAN+rVV10, in a triple-zeta basis, in the DFT code, 5 runs (4 to 16 atoms): 6 to 41 s each on 8 vCPUs (Intel Xeon).", "CCSD(T) of a molecule or a capped cluster in a triple-zeta basis, with MP2 in a quadruple-zeta one, in the DFT code (12 atoms): 39 s on 16 vCPUs (Intel Xeon 6975P-C).", "CCSD(T) of a molecule or a capped cluster in a triple-zeta basis, with MP2 in a quadruple-zeta one, in the DFT code (4 atoms): 11 s on 8 vCPUs (Intel Xeon).", "CCSD(T) of a molecule or a capped cluster in a triple-zeta basis, with MP2 in a quadruple-zeta one, in the DFT code, 3 runs (16 atoms): 30 to 117 s each on 32 vCPUs (AMD EPYC, Intel Xeon)."]}